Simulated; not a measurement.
{"material": "amorphous SiO₂/largely crystalline HfO₂ with an oxide layer of Bi, at 3.6×10¹⁴ cations/cm²", "family": "thinner and thicker dipole layers between amorphous silica and largely crystalline hafnia", "design": {"dopant": "Bi", "codopant": null, "share": 50, "cations": 4}, "added_cations_1e14_per_cm2": {"Bi": 3.63}, "method": "Learned potentials made this structure. NEP89 quenched the two films, and PET-MAD relaxed them, and then, with every mass set to 25 u, melted the middle of the stack at 5000 K, held it at 3200 K for 4.5 ps, cooled it to 1400 K in 9 ps and then to 100 K, and relaxed it. r²SCAN at 500 eV (PAW, Γ point, dipole correction) then relaxed it for up to 12 steps, towards 0.12 eV/Å. Atoms tagged 0 stayed where the potentials put them, and those tagged 2 moved as one body. The undoped stacks' and crystalline oxides' values were calculated beforehand in the DFT code, with the same PAW files. A threshold shift is the vacuum step of a blank, which is the same stack with a layer of HfO₂, less this stack's. The blank's layer has as many cations as this one. What HSE06 adds to the blank is taken from a blank with eight. No cell was tested for whether bonds still join the silica to the hafnia.", "check_against_measurements": "At this dose the method failed its check. With La, Al and Y, mean shifts from the blank were 0.165 V off, where predicting no shift gives 0.166, though the three came out in the measured order. From the stack with no layer, which wasn't the check's zero, they were 0.05 V off. The measured values were interpolated or scaled from other doses, and the other elements and quantities are unchecked at this one. No measured shift was compared for Bi.", "limits": "There is no silicon channel, gate metal or fixed charge, and the layer was put at the interface by hand. The potentials have no explicit long-range electrostatics. PET-MAD's energies favour large dipoles more than r²SCAN's do, so it probably exaggerates differences between layers. The slab's free faces can set its gap. The melt's height is fixed by an assumed volume for each oxide, which the added thickness mostly repeats.", "note": "This is one small glass. Its step scatters from glass to glass by 0.6 to 1.2 V, depending on the layer, so only the mean of many is a prediction. A state's shares are as the DFT code divides it among the atoms, and another division would give other shares.", "zero_of_the_shifts": "The blank only adds HfO₂ to HfO₂, which should shift nothing, yet its vacuum step lies 0.21 ± 0.05 V from that of the stack with no layer, for an unknown cause. So the zero of these shifts is unsure by about that much, and those from the blank were mostly more negative than the measured ones.", "threshold_shift_of_all_cells_V": {"mean": -0.483, "standard_error": 0.069, "cells": 128, "mean_from_the_stack_with_no_layer": -0.269}, "r2SCAN": {"vacuum_step_hafnia_less_silica_eV": -1.373, "slab_gap_eV": 3.526, "highest_filled_state_shares": {"Si": 0.03, "O": 0.82, "Hf": 0.01, "Bi": 0.14}, "lowest_empty_state_shares": {"Si": 0.03, "O": 0.41, "Hf": 0.01, "Bi": 0.55}, "threshold_shift_V": 0.039, "largest_force_left_eV_per_angstrom": 0.094, "dopants": {"Bi": {"effective_coordination_number": 3.34, "oxygen_bond_angstrom": 2.162, "share_of_its_oxygens_on_Si": 0.5, "share_of_its_oxygens_on_Hf": 0.57}}, "Si_O_Si_bridges": 41, "oxygens_on_one_Si": 14, "O_O_bonds": 0}, "structure_from_the_learned_potentials": {"cell_angstrom": [10.5, 10.5, 28.0], "elements": "Si O O Si Si O O O O Si O O O Si O Si O Si O O O O Si O Si Si Si Si O O Si O O O Si Si Si Si O O O O Si O O O Si O O O O O O O O Si O O O O O O O O O Si O Si O Si O Si O O O Hf O O Hf O Hf Hf Hf O O Hf Hf O Hf O O O Hf O Hf O O O O O Hf Hf O O Hf O Hf O O O O O O Hf Hf O O Hf O O O O O Hf O Hf O O O Hf O Hf O O O Hf Hf O O Hf O O O O Bi Bi O Bi O Bi O O O O", "tags": "0111101011101010110111000111001100110100100001010011111111011110001000012122112121212112222112111121222122111121111221221211222222122112121121211111111111", "positions_angstrom": [[6.169, 8.598, 8.392], [0.76, 10.29, 11.446], [9.466, 3.03, 9.777], [9.82, 9.909, 10.755], [7.334, 3.46, 15.565], [3.147, 6.063, 6.632], [3.407, 5.104, 13.287], [7.966, 6.501, 5.889], [5.517, 8.066, 9.813], [8.284, 8.38, 12.792], [0.864, 5.842, 13.266], [3.481, 0.656, 8.052], [8.947, 3.685, 15.287], [1.668, 5.991, 7.323], [6.758, 8.032, 12.282], [1.436, 3.488, 6.023], [9.281, 7.127, 12.561], [1.172, 1.215, 12.267], [7.749, 8.847, 8.583], [1.39, 3.433, 14.18], [4.904, 1.235, 10.09], [2.176, 7.813, 11.277], [9.06, 3.06, 6.369], [9.16, 4.525, 7.013], [2.323, 1.757, 8.24], [9.158, 3.006, 11.413], [4.061, 4.991, 11.801], [1.829, 6.502, 10.398], [2.502, 4.258, 5.01], [5.231, 5.897, 5.232], [8.65, 7.71, 9.317], [9.208, 4.501, 12.087], [0.892, 1.212, 8.761], [1.892, 6.64, 8.802], [6.256, 7.18, 10.975], [1.977, 4.916, 14.099], [6.396, 6.218, 6.376], [10.137, 5.8, 12.178], [6.425, 4.864, 7.314], [9.197, 1.808, 7.402], [6.506, 2.515, 14.629], [5.918, 7.503, 7.232], [6.14, 3.351, 6.737], [2.119, 2.193, 6.687], [5.834, 2.175, 7.806], [2.925, 2.778, 9.36], [3.899, 4.96, 5.66], [2.921, 5.365, 10.735], [10.445, 3.09, 5.429], [4.702, 3.563, 5.988], [2.092, 5.551, 15.563], [2.617, 1.588, 11.657], [0.335, 5.958, 10.735], [0.006, 2.27, 11.965], [5.355, 5.973, 11.56], [3.75, 2.246, 10.691], [4.483, 3.464, 11.458], [9.22, 0.496, 9.752], [7.493, 2.953, 5.854], [1.062, 0.804, 13.811], [7.693, 6.794, 10.28], [9.891, 8.47, 10.029], [3.09, 0.098, 15.576], [9.209, 6.753, 8.22], [0.376, 6.528, 6.402], [5.028, 0.92, 8.471], [8.787, 9.698, 11.989], [9.854, 1.72, 8.885], [5.696, 10.062, 7.971], [9.309, 6.097, 6.772], [1.32, 4.409, 7.383], [4.208, 10.189, 14.464], [7.46, 10.118, 21.172], [7.022, 8.181, 17.087], [2.206, 2.382, 22.938], [5.71, 3.754, 21.462], [0.515, 3.53, 16.995], [8.83, 6.43, 15.691], [3.962, 6.337, 22.565], [0.794, 8.881, 17.234], [2.21, 3.752, 21.465], [5.634, 9.775, 17.318], [9.209, 9.004, 21.465], [4.375, 0.688, 17.963], [5.712, 5.192, 22.988], [7.696, 2.094, 18.881], [0.642, 7.666, 18.821], [7.458, 7.592, 20.981], [0.462, 6.339, 22.565], [0.457, 7.591, 20.98], [9.209, 7.634, 22.938], [5.742, 8.773, 19.291], [2.382, 10.159, 17.41], [5.711, 10.442, 22.988], [2.288, 4.989, 17.468], [2.094, 1.085, 18.898], [7.147, 0.476, 17.813], [6.451, 4.84, 15.782], [2.207, 7.632, 22.94], [2.282, 8.861, 19.356], [2.209, 9.003, 21.466], [7.461, 6.339, 22.564], [3.954, 7.591, 20.982], [9.415, 0.966, 18.712], [0.46, 1.09, 22.563], [0.46, 10.117, 21.174], [0.466, 2.29, 18.678], [5.66, 6.173, 19.238], [2.114, 3.61, 19.267], [9.193, 8.32, 19.23], [0.456, 2.34, 20.978], [4.142, 6.005, 17.311], [9.244, 3.456, 19.27], [9.295, 5.02, 16.93], [7.358, 7.373, 18.93], [9.21, 10.442, 22.988], [3.953, 2.34, 20.979], [5.684, 4.738, 17.742], [0.461, 4.868, 21.175], [2.21, 10.441, 22.989], [3.91, 3.569, 17.38], [5.707, 2.384, 22.934], [0.283, 6.006, 17.739], [3.995, 7.396, 18.858], [2.212, 5.191, 22.99], [3.96, 1.09, 22.563], [9.207, 2.384, 22.934], [3.96, 4.867, 21.175], [5.707, 7.633, 22.936], [9.21, 3.754, 21.462], [7.813, 2.297, 11.868], [7.46, 1.09, 22.561], [3.959, 10.116, 21.175], [5.562, 9.718, 15.31], [8.181, 8.755, 14.336], [5.709, 9.004, 21.464], [3.781, 2.294, 18.898], [7.455, 2.343, 20.978], [5.738, 3.243, 19.28], [0.178, 2.16, 15.205], [9.211, 5.192, 22.988], [9.004, 1.034, 15.214], [7.461, 4.869, 21.172], [3.868, 8.682, 17.328], [6.95, 7.165, 15.198], [6.958, 0.938, 13.395], [2.291, 6.336, 19.009], [9.242, 10.156, 16.858], [3.585, 8.905, 13.608], [1.642, 8.552, 13.147], [7.767, 5.601, 18.106], [0.698, 1.002, 16.791], [7.363, 3.135, 17.197], [4.776, 0.757, 13.397]]}, "structure_after_r2SCAN": {"cell_angstrom": [10.5, 10.5, 28.0], "elements": "Si O O Si Si O O O O Si O O O Si O Si O Si O O O O Si O Si Si Si Si O O Si O O O Si Si Si Si O O O O Si O O O Si O O O O O O O O Si O O O O O O O O O Si O Si O Si O Si O O O Hf O O Hf O Hf Hf Hf O O Hf Hf O Hf O O O Hf O Hf O O O O O Hf Hf O O Hf O Hf O O O O O O Hf Hf O O Hf O O O O O Hf O Hf O O O Hf O Hf O O O Hf Hf O O Hf O O O O Bi Bi O Bi O Bi O O O O", "tags": "0111101011101010110111000111001100110100100001010011111111011110001000012122112121212112222112111121222122111121111221221211222222122112121121211111111111", "positions_angstrom": [[6.169, 8.598, 8.392], [0.906, 10.304, 11.309], [9.525, 3.018, 9.81], [9.946, 9.897, 10.7], [7.725, 3.278, 15.561], [3.147, 6.063, 6.632], [3.536, 5.073, 13.23], [7.966, 6.501, 5.889], [5.575, 8.082, 9.847], [8.471, 8.355, 12.793], [0.979, 5.736, 13.341], [3.481, 0.656, 8.052], [9.319, 3.534, 15.242], [1.668, 5.991, 7.323], [6.917, 8.094, 12.299], [1.436, 3.488, 6.023], [9.407, 7.057, 12.559], [1.292, 1.172, 12.202], [7.749, 8.847, 8.583], [1.64, 3.296, 14.114], [4.943, 1.231, 10.08], [2.234, 7.828, 11.279], [9.06, 3.06, 6.369], [9.16, 4.525, 7.013], [2.323, 1.757, 8.24], [9.242, 2.97, 11.448], [4.2, 5.021, 11.75], [1.926, 6.51, 10.4], [2.502, 4.258, 5.01], [5.231, 5.897, 5.232], [8.683, 7.735, 9.303], [9.318, 4.45, 12.138], [0.892, 1.212, 8.761], [1.892, 6.64, 8.802], [6.358, 7.234, 11.013], [2.151, 4.812, 14.079], [6.396, 6.218, 6.376], [10.28, 5.728, 12.228], [6.425, 4.864, 7.314], [9.197, 1.808, 7.402], [6.827, 2.328, 14.702], [5.918, 7.503, 7.232], [6.14, 3.351, 6.737], [2.119, 2.193, 6.687], [5.834, 2.175, 7.806], [2.961, 2.794, 9.329], [3.899, 4.96, 5.66], [3.1, 5.441, 10.666], [10.445, 3.09, 5.429], [4.702, 3.563, 5.988], [2.356, 5.37, 15.567], [2.717, 1.647, 11.639], [0.486, 5.872, 10.792], [0.066, 2.191, 12.021], [5.497, 6.007, 11.607], [3.824, 2.288, 10.648], [4.608, 3.502, 11.363], [9.244, 0.479, 9.752], [7.493, 2.953, 5.854], [1.299, 0.628, 13.72], [7.771, 6.824, 10.3], [9.97, 8.467, 9.959], [3.342, -0.03, 15.541], [9.209, 6.753, 8.22], [0.376, 6.528, 6.402], [5.028, 0.92, 8.471], [9.007, 9.662, 12.003], [9.854, 1.72, 8.885], [5.696, 10.062, 7.971], [9.309, 6.097, 6.772], [1.32, 4.409, 7.383], [4.451, 10.119, 14.407], [7.865, 9.921, 21.137], [7.331, 7.975, 17.026], [2.612, 2.186, 22.903], [6.116, 3.557, 21.428], [0.877, 3.329, 16.97], [9.269, 6.285, 15.723], [4.367, 6.14, 22.53], [1.19, 8.678, 17.206], [2.615, 3.556, 21.43], [5.997, 9.619, 17.222], [9.615, 8.807, 21.43], [4.748, 0.519, 17.895], [6.118, 4.995, 22.954], [8.089, 1.902, 18.859], [1.028, 7.477, 18.79], [7.864, 7.395, 20.946], [0.867, 6.142, 22.53], [0.862, 7.394, 20.946], [9.615, 7.437, 22.903], [6.13, 8.608, 19.247], [2.749, 9.979, 17.405], [6.117, 10.245, 22.953], [2.683, 4.813, 17.452], [2.492, 0.903, 18.893], [7.522, 0.298, 17.774], [6.866, 4.675, 15.788], [2.612, 7.435, 22.905], [2.684, 8.676, 19.322], [2.614, 8.806, 21.432], [7.867, 6.142, 22.53], [4.36, 7.394, 20.947], [9.795, 0.774, 18.701], [0.866, 0.893, 22.528], [0.865, 9.92, 21.14], [0.854, 2.089, 18.658], [6.051, 6.004, 19.21], [2.507, 3.425, 19.225], [9.582, 8.148, 19.198], [0.862, 2.144, 20.944], [4.531, 5.833, 17.273], [9.642, 3.267, 19.24], [9.68, 4.824, 16.941], [7.741, 7.222, 18.893], [9.615, 10.245, 22.954], [4.359, 2.144, 20.944], [6.078, 4.578, 17.732], [0.867, 4.671, 21.141], [2.616, 10.244, 22.954], [4.306, 3.399, 17.357], [6.113, 2.187, 22.899], [0.655, 5.786, 17.784], [4.39, 7.235, 18.813], [2.618, 4.994, 22.955], [4.366, 0.893, 22.528], [9.613, 2.187, 22.899], [4.366, 4.67, 21.14], [6.113, 7.436, 22.902], [9.616, 3.558, 21.428], [7.88, 2.272, 11.874], [7.866, 0.893, 22.526], [4.365, 9.92, 21.14], [5.826, 9.661, 15.224], [8.465, 8.68, 14.353], [6.115, 8.808, 21.429], [4.179, 2.113, 18.861], [7.861, 2.146, 20.943], [6.139, 3.059, 19.246], [0.514, 2.002, 15.214], [9.617, 4.995, 22.954], [9.353, 0.908, 15.272], [7.866, 4.672, 21.138], [4.253, 8.516, 17.269], [7.397, 6.946, 15.156], [7.109, 0.838, 13.324], [2.694, 6.165, 18.976], [9.607, 9.981, 16.836], [3.81, 8.875, 13.507], [1.829, 8.598, 13.172], [8.168, 5.443, 18.109], [1.059, 0.81, 16.798], [7.801, 2.976, 17.19], [4.963, 0.742, 13.361]]}, "run_times": ["melt and quench of 2 cells with the learned potential PET-MAD, 64 runs (154 atoms): 1,754 to 5,091 s each on 4 vCPUs (AMD EPYC, Intel Xeon).", "r²SCAN relaxation, 128 runs (154 atoms): 95 to 1,143 s each on 16 vCPUs (AMD EPYC, Intel Xeon).", "HSE06 single point, 4 runs (154 atoms): 344 to 1,081 s each on 16 vCPUs (AMD EPYC, Intel Xeon)."]}